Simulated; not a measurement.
{"step": "CO* → C* + O*", "covered_by": "C*, 4 in the cell, or 4.0 a nm²", "face": "Rh(111)", "about": "Part of a network of reactions for the thermal atomic layer deposition of Rh on itself. The slab was cut from the crystal at rev-vdW-DF2's lattice (a = 3.811 Å), and is 6.6 Å thick, with its lowest 50% of atoms held. In rev-vdW-DF2's tests of this slab with Cl, CO and an adatom, a finer k-mesh than the energies' moved an energy of adsorption by up to 0.01 eV (0.6%), a wider cell (where the site was the same) by 0.04 eV (2.1%), and more held layers by 0.06 eV (3.0%), where the percentages are of those energies' mean size. The clean slab has no moment in rev-vdW-DF2, but r²SCAN+rVV10 has a magnetic state that is 3 meV an atom lower, which isn't used.", "method": "Plane-wave PAW DFT in our DFT code. rev-vdW-DF2 made the structures and vibrations, from starts that learned potentials proposed, and r²SCAN+rVV10, optB88-vdW and RPBE are single points on those structures. optB88-vdW is close kin to rev-vdW-DF2, so their agreement shows little. RPBE has no dispersion, so it binds large fragments too weakly, to the slab and to each other. A star marks what is adsorbed. Energies are electronic, with no zero-point energy unless they say so. PET-MAD ran with D3 dispersion. The slab is Rh64, with its lowest 32 atoms held, in a cell of 1.01 nm² by 22.5 Å, with a dipole correction. Its k-mesh is 2×2 shifted for structures and 3×3 shifted for energies, which are extrapolated from a Gaussian smearing of 0.2 eV. Each energy had a search for lower electronic states. rev-vdW-DF2's also tested for a magnet, and the other methods have spin only where it found one. In a bond or a structure the slab's atoms are marked (s) and the layer's (l), and z is from the slab's highest atom under the layer alone. Atoms count as bonded within 1.22 times the sum of their covalent radii plus 0.1 Å, and hollows of different stacking aren't told apart. Wavenumbers are with the slab held still, so by the reduced mass the stretch of a bond to one of its atoms is too low, by up to about half where that atom is much the lighter. The layer is held still too, so the stretch of a heavy atom's bond to one of its light atoms can be several times too low. The layer's copies are spectators, and whatever the equation names is added to them. Every structure has that same count, which stay whole on the slab but are arranged anew, and its energy is taken against the layer alone, as its own search arranged it, which needn't be the lowest way. What is added can squeeze the spectators into the rest of a small cell, which can cost more than on a wide face at this coverage. Only a metal atom that is added, bare or in a complex, may bond to spectators, and not if one of its ligands is their like. Any other bond to one counts as another species, and so as another step. Whether such a layer would form, or last at a process's temperature, isn't tested here. Each reactant and product is at its lowest found, in a cell of its own with the whole layer.", "the_layer_alone_in_rev-vdW-DF2": {"copies_by_their_bonds": {"C to 3 Rh": 4}}, "search": "The learned potential PET-MAD began 18 scans and 40 guesses with the bonds half made, tried tops in 80 further arrangements of the spectators, and refined the lowest. DFT tried 3 of its lowest paths, and a lower one may exist. Moves between sites, of the spectators too, are taken to be faster than the step.", "known_errors": ["Against 15 barriers of small molecules on Ru, Rh, Ir and NiAl, derived from measurements (three are those of functionals that match molecular beams, one of them RPBE), the mean absolute error was 0.41 eV (46% of the mean size) in rev-vdW-DF2, 0.50 (55%) in r²SCAN+rVV10, 0.35 (39%) in optB88-vdW and 0.16 (18%) in RPBE. On average rev-vdW-DF2 put the 7 from the gas 0.56 eV (77%) too low, the 5 splittings on the surface 0.29 eV (31%) too low and the 3 recombinations 0.28 eV (22%) too high. In rev-vdW-DF2, 29 differences between them of over 0.2 eV (0.87 on average) were 58% off, and 86% had the right sign. So rev-vdW-DF2 missed our pass mark (0.2 eV and 25%, with differences under 50% off and 85% right in sign). RPBE met it. Trends between faces are barely tested. No measured case had a halogen, a precursor or a large ligand, or was on Mo or a silicide.", "That check is of clean faces. Among spectators only two values were checked, water's binding among O on Ru and CO's barrier to burning among O on Rh (with 0.44 of a layer, against the measured 0.5), and the mean absolute error was 0.18 eV (20% of the mean size) in rev-vdW-DF2, 0.33 (37%) in r²SCAN+rVV10, 0.18 (21%) in optB88-vdW and 0.27 (30%) in RPBE. These are too few for a pass.", "A lower arrangement may exist. A fragment that is no step's reactant has seldom had such a start.", "Of 161 random states and tops on covered faces, a search twice as long from another seed found one lower by over 0.1 eV for 29 (18%), by 1.12 eV at most, and only a higher one for 25. It found one for 1 of the 2 that had none.", "In 14 random cases with no spin in the narrower cells, VASP's r²SCAN+rVV10 gave the saddles' heights over their two ends within 0.008 eV of this program's on average (1.0% of their mean size), and 0.04 eV at worst."], "outcome": "The top is a saddle that was converged on DFT's forces, with a negative curvature along its mode. DFT relaxations from its two sides gave the structures before and after it. Those could stop at 0.05 eV/Å, so either may be a shelf and no true minimum.", "top_above_the_reactants_eV": {"covered": {"rev-vdW-DF2": 3.3, "r²SCAN+rVV10": 3.42, "optB88-vdW": 3.38, "RPBE": 3.6, "range": "0.30 eV, 9% of their mean size (0.12 eV without RPBE)"}, "clean": {"rev-vdW-DF2": 2.8, "r²SCAN+rVV10": 2.83, "optB88-vdW": 2.84, "RPBE": 3.04}}, "top_above_the_free_molecule_eV": {"covered": {"rev-vdW-DF2": 1.44, "r²SCAN+rVV10": 1.36, "optB88-vdW": 1.56, "RPBE": 2.18, "range": "0.82 eV, 50% of their mean size (0.20 eV without RPBE)", "signs": "agree"}, "clean": {"rev-vdW-DF2": 0.7, "r²SCAN+rVV10": 0.53, "optB88-vdW": 0.83, "RPBE": 1.46}}, "top_above_the_products_eV": {"covered": {"rev-vdW-DF2": 1.62, "r²SCAN+rVV10": 1.8, "optB88-vdW": 1.62, "RPBE": 1.6, "range": "0.20 eV, 12% of their mean size (0.18 eV without RPBE)"}, "clean": {"rev-vdW-DF2": 1.84, "r²SCAN+rVV10": 2.03, "optB88-vdW": 1.84, "RPBE": 1.8}}, "reaction_energy_eV": {"covered": {"rev-vdW-DF2": 1.68, "r²SCAN+rVV10": 1.62, "optB88-vdW": 1.76, "RPBE": 2.0, "range": "0.38 eV, 22% of their mean size (0.14 eV without RPBE)", "signs": "agree"}, "clean": {"rev-vdW-DF2": 0.96, "r²SCAN+rVV10": 0.79, "optB88-vdW": 1.0, "RPBE": 1.24}}, "rise_of_the_top_from_the_clean_face_eV": {"rev-vdW-DF2": 0.74, "r²SCAN+rVV10": 0.84, "optB88-vdW": 0.72, "RPBE": 0.72, "range": "0.12 eV, 16% of their mean size (0.12 eV without RPBE)", "signs": "agree"}, "rates": {"about": "By transition-state theory, at kT/h over the highest in free energy of the top and the two sides, with no tunnelling, diffusion or count of equivalent paths. Where two fragments meet, a constant is per site, and is to be multiplied by both coverages. The adsorbate's atoms vibrate harmonically on a rigid slab, with imaginary modes and those under 50 cm⁻¹ raised to that, which understates the entropy of what is loosely bound. They leave out the layer's own vibrations and the entropy of its arrangements.", "°C": [200, 300, 400], "forward": {"rev-vdW-DF2_zero_point_change_to_the_top_eV": -0.08, "rev-vdW-DF2_prefactor_over_the_top_at_300_°C_per_s": "6.0e+11", "log10_rate_constant_per_s": {"rev-vdW-DF2": [-22.6, -16.6, -12.3], "r²SCAN+rVV10": [-23.8, -17.6, -13.2], "optB88-vdW": [-23.4, -17.3, -12.9], "RPBE": [-25.7, -19.2, -14.6], "range": [3.1, 2.6, 2.3], "range_without_RPBE": [1.2, 1.0, 0.9]}}, "backward": {"rev-vdW-DF2_zero_point_change_to_the_top_eV": -0.03, "rev-vdW-DF2_prefactor_over_the_top_at_300_°C_per_s": "1.0e+13", "log10_rate_constant_per_s": {"rev-vdW-DF2": [-3.9, -0.9, 1.2], "r²SCAN+rVV10": [-5.8, -2.5, -0.1], "optB88-vdW": [-3.9, -0.9, 1.2], "RPBE": [-3.7, -0.7, 1.4], "range": [2.1, 1.8, 1.5], "range_without_RPBE": [1.9, 1.6, 1.3]}}, "from_the_gas": {"about": "Of an ideal gas that is trapped at every collision, and then either leaves or takes this step, on 15 sites a nm². It assumes a free way to where the path begins, which may be a ready hole in the layer, so the real chance may be orders of magnitude lower.", "collisions_per_site_and_s_at_10_Pa": [15000.0, 14000.0, 13000.0], "log10_chance_per_collision_if_the_way_in_is_free": {"rev-vdW-DF2": [-19.2, -16.5, -14.5], "r²SCAN+rVV10": [-18.4, -15.8, -14.0], "optB88-vdW": [-20.5, -17.5, -15.4], "RPBE": [-27.1, -23.0, -20.1], "range": [8.7, 7.2, 6.1], "range_without_RPBE": [2.1, 1.7, 1.4]}}}, "in_rev-vdW-DF2": {"apart": {"CO*": "C to 1 Rh", "C*": "C to 3 Rh", "O*": "O to 3 Rh"}, "along_the_path": {"before": {"eV_against_the_top_on_the_structures_mesh": -3.2, "parting_C1–O2_Å": 1.18, "bonded": "C to 3 Rh"}, "top": {"eV_against_the_top_on_the_structures_mesh": 0.0, "parting_C1–O2_Å": 1.92, "bonded": "C to 3 Rh; O to 2 Rh"}, "after": {"eV_against_the_top_on_the_structures_mesh": -0.96, "parting_C1–O2_Å": 2.79, "bonded": "C to 3 Rh; O to 3 Rh"}}, "at_the_top": {"bonds_to_the_slab_Å": {"C1–Rh(s)": [1.85, 1.97, 2.01], "O2–Rh(s)": [1.96, 2.06]}, "bader_charge_e": -0.82, "bader_charges_e": {"C1": -0.19, "O2": -0.63}, "work_function_eV": {"the_layer_alone": 5.79, "with_it": 6.01}, "wavenumbers_cm-1": "427i 260 318 432 500 605", "to_the_nearest_spectators_Å": ["C1–C(l) 3.10", "O2–C(l) 3.48", "C1–C(l) 4.48"], "structure_Å": "C1 0.00 0.00 1.10; O2 1.10 1.51 1.54; Rh(s) -1.58 -0.81 0.16; Rh(s) 1.12 -0.87 -0.09; Rh(s) -0.25 1.61 -0.01; Rh(s) 2.40 1.51 0.08; C(l) -3.10 0.03 1.04; C(l) 2.44 4.67 1.01; C(l) 3.87 -2.25 1.03"}}, "run_times": ["a search for a fragment's layers with the learned potential PET-MAD (78 atoms): 1,250 s on 16 vCPUs (AMD EPYC).", "anneals by molecular dynamics, and relaxations with a learned potential, and not DFT (68 atoms): 136 s on one shared H100.", "relaxations with a learned potential, and not DFT (68 atoms): 1 s on one shared H100.", "rev-vdW-DF2 relaxation of a slab in our DFT code, 5 runs (68 atoms): 26 to 153 s each on 16 vCPUs (AMD EPYC, Intel Xeon).", "rev-vdW-DF2 single point on a slab in our DFT code, with a search for lower electronic states, 3 runs (68 to 70 atoms): 28 to 293 s each on 16 vCPUs (AMD EPYC).", "a search for a fragment's poses with the learned potential PET-MAD (66 atoms): 106 s on 16 vCPUs (AMD EPYC).", "a search for a step's saddles with the learned potential PET-MAD, 2 runs (66 to 70 atoms): 380 to 857 s each on 16 vCPUs (AMD EPYC, Intel Xeon).", "a search for a fragment's poses among spectators with the learned potential PET-MAD (70 atoms): 254 s on 16 vCPUs (Intel Xeon).", "rev-vdW-DF2 search for a saddle and its ends in our DFT code, with the learned potential PET-MAD choosing the steps (70 atoms): 2,456 s on 16 vCPUs (Intel Xeon).", "r²SCAN+rVV10 single point on a slab in our DFT code, with a search for lower electronic states, 2 runs (68 to 70 atoms): 116 to 173 s each on 16 vCPUs (AMD EPYC).", "optB88-vdW single point on a slab in our DFT code, with a search for lower electronic states, 2 runs (68 to 70 atoms): 49 s each on 16 vCPUs (AMD EPYC).", "RPBE single point on a slab in our DFT code, with a search for lower electronic states, 2 runs (68 to 70 atoms): 29 to 40 s each on 16 vCPUs (AMD EPYC).", "rev-vdW-DF2 force constants of an adsorbate by finite differences in our DFT code (70 atoms): 497 s on 16 vCPUs (Intel Xeon)."]}